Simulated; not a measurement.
{"formula": "WCuAl2", "space_group": "Cmmm", "property": "plasma frequency and Fermi velocity", "method": {"name": "r²SCAN", "program": "The DFT code and BoltzTraP2 26.3.1", "known_error": "In our tests on 28 metals, its plasma frequencies missed the measured ones by 13% in the median and were mostly too high, most of all in the magnets Fe and FeSn, at 1.7 and 2.6 times the measured."}, "notes": ["BoltzTraP2 interpolated the bands from 553 irreducible k-points. The sums over the Fermi surface are at 300 K, without spin–orbit coupling. The plasma frequency is Drude's, unscreened. All electrons are taken to have one mean free path λ, which isn't calculated. Correlations that make electrons heavier are left out."], "values": {"plasma_frequency_eV": 5.84, "rms_fermi_velocity_1e5_m_per_s": 7.2, "resistivity_times_mean_free_path_1e-16_ohm_m2": 10.9, "lowest_plasma_frequency_eV": 5.58, "highest_plasma_frequency_eV": 6.19, "resistivity_times_mean_free_path_along_best_axis_1e-16_ohm_m2": 9.59, "resistivity_times_mean_free_path_along_worst_axis_1e-16_ohm_m2": 11.8}, "structure": {"cell": {"a": 5.586, "b": 7.464, "c": 2.756}, "sites": [["W", "2a", 0, 0, 0], ["Cu", "2b", 0.5, 0, 0], ["Al", "4f", 0.25, 0.25, 0.5]], "relaxed_in": "r²SCAN", "starting_structure": "a calculated one from the Alexandria database"}, "ground_state": {"method": "r²SCAN", "program": "dft", "energy_above_hull_meV_per_atom": 111, "magnetic_order": "none"}, "notes_on_the_results": {"notes": ["The plasma frequency is 6.19 eV along b, 5.75 along c and 5.58 along a, with a root mean square of 5.84. On their own k-mesh, these sums have 0.36 states per eV and atom at the Fermi level.", "The resistivity times λ is 9.59 × 10⁻¹⁶ Ω m² along b, 11.6 along c and 11.8 along a, with a harmonic mean of 10.9."]}, "run_times": {"this_property": ["r²SCAN single point with band energies, 3 runs (4 atoms, 784 k-points): from 14 s (bands at 217 k-points) to 22 s (bands at 553 k-points) on 4 vCPUs (Intel Xeon), summing to 55 s.", "BoltzTraP2, band interpolation and Boltzmann transport, 2 runs (4 atoms, 4 bands): 10 s (217 irreducible k-points) and 11 s (553 irreducible k-points) on 4 vCPUs (AMD EPYC).", "Together these used 5.1 vCPU-minutes."]}}